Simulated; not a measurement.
{"formula": "KHCO2", "space_group": "Cmcm", "property": "effective masses", "method": {"name": "r²SCAN without spin–orbit coupling or phonons, as the bare bands' conductivity masses, averaged over each edge's carriers at 300 K", "program": "The DFT code and BoltzTraP2 26.3.1", "known_error": "We have no test on bands as narrow as its holes', whose masses depend strongly on the functional, and whose real carriers often hop as small polarons, while in our tests the electrons' masses of 12 semiconductors were 8% off HSE06's."}, "notes": ["A carrier's mass is the harmonic mean over directions.", "The distance to the next band is the least at one k-point, among the states within 0.1 eV of the edge.", "Coordinates of k are in the reciprocal axes of the conventional cell.", "The remaining notes are on the crystal's structure and ground state.", "The gap in r²SCAN is typically 20 to 30% too narrow, by our tests."], "structure": {"cell": {"a": 5.895, "b": 6.75, "c": 6.88}, "sites": [["K", "4a", 0, 0, 0], ["H", "4c", 0, 0.4375, 0.25], ["C", "4c", 0, 0.6016, 0.25], ["O", "8g", 0.1897, 0.6872, 0.25]], "relaxed_in": "r²SCAN", "starting_structure": "a calculated one from the Materials Project"}, "values": {"electron_mass_mₑ": 2.0, "electron_masses_by_direction_mₑ": {"along a": 1.7, "along b": 1.8, "along c": 2.9}, "electron_density_of_states_mass_mₑ": 2.1, "effective_density_of_conduction_states_at_300_K_per_cm3": 7.4e+19, "conduction_bottom_at": "zone-boundary point k = (0, 1, 0)", "distance_to_the_next_conduction_band_eV": 0.64, "hole_mass_mₑ": 3.5, "hole_masses_by_direction_mₑ": {"along b": 1.8, "along a": 5.9, "along c": 8.0}, "hole_density_of_states_mass_mₑ": 3.8, "effective_density_of_valence_states_at_300_K_per_cm3": 1.8e+20, "valence_top_at": "zone-boundary point k = (0, 1, 0)", "distance_to_the_next_valence_band_eV": 0.0}, "ground_state": {"method": "r²SCAN", "program": "dft", "energy_above_hull_meV_per_atom": 96, "magnetic_order": "none"}, "run_times": {"this_property": ["r²SCAN single point with band energies, 2 runs (10 atoms, 72 k-points): 10 s (bands at 80 k-points) and 11 s (bands at 77 k-points) on 4 vCPUs (AMD EPYC).", "r²SCAN single point with band energies, 3 runs (10 atoms, 72 k-points): from 8 s (bands at 180 k-points) to 11 s (bands at 320 k-points) on 16 vCPUs (AMD EPYC), summing to 29 s.", "BoltzTraP2, band interpolation and Boltzmann transport (10 atoms, 6 bands, 313 irreducible k-points): 6 s on 4 vCPUs (Intel Xeon).", "Together these used 9.5 vCPU-minutes."]}}